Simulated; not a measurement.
{"formula": "RbNp(PO4)2", "space_group": "P-3", "property": "relaxed structure and formation energy", "method": {"name": "r²SCAN", "program": "dft", "known_error": "On compounds of Pa to Cm in our tests, with or without rVV10, it missed over 50 measured formation enthalpies by 0.07 to 0.08 eV per atom and 147 volumes by 2.2% on average."}, "notes": ["A learned potential took the relaxation's first steps, and DFT finished it. No distortion of lower symmetry was looked for, except any that an order of spins or orbitals brings, so the crystal may be unstable against one.", "The values with spin–orbit coupling rest on a further run, with no atom moved and the spins started along c. All the others leave it out. With Pa to Cm we haven't tested the coupling's effect on the formation energy against measurement, and it can differ much between functionals and between programs.", "The hull is built from a list of measured and predicted phases of these elements, in the same method. Most of those were relaxed by a learned potential and then loosely by DFT, which in a few left the potential's cell as it was.", "In our tests the cohesive energies of Th to Cm missed by up to 1 eV per atom.", "A label such as O1 counts that element's sites, in the structure's order.", "The formation energy is relative to bcc Rb, α-Np, black P (measured enthalpies usually start from red P or else from white P, which lies higher) and O₂ molecules.", "Our list of phases has no other structure of this formula, so none was compared.", "A partly filled 5f shell has several states in r²SCAN, and a calculation can end in one that is up to 0.1 eV per atom above the lowest, with another gap and another ranking of the magnetic orders.", "The moments on neptunium are the spins alone, without the orbital moment, which opposes the spin and is usually as large or larger. The real moments on neptunium, and their order, may be quite different, or they may vanish.", "Neptunium has no stable isotope, so this crystal is radioactive.", "With spin–orbit coupling a gap in r²SCAN is usually too narrow, so it needn't be nearer the real one than the gap without.", "r²SCAN can choose the wrong magnetic order, or give one to a crystal that really has none."], "caution": "Some of these results are doubtful; see the notes after them.", "values": {"formation_energy_eV_per_atom": -2.68, "energy_above_hull_meV_per_atom": 24, "cohesive_energy_eV_per_atom": 5.56, "band_gap_eV": 1.28, "gap_is_direct": false, "least_direct_gap_eV": 1.32, "density_g_per_cm3": 4.3, "volume_Å3_per_atom": 16.48, "magnetic_order": "ferromagnetic", "kind_of_order_is_decided_in_this_method": false, "net_moment_μB_per_formula_unit": 2.0, "formation_energy_with_spin_orbit_eV_per_atom": -2.691, "band_gap_with_spin_orbit_eV": 0.98, "dimensions_of_bonding": 3, "is_polar": false, "nearest_neighbours_Å": {"P–O": 1.48, "Np–O": 2.14, "Rb–O": 3.11}, "neighbours": {"Rb": "12 O (6 at 3.11 and 6 at 3.56 Å)", "Np": "6 O at 2.14 Å [NpO₆ octahedron]", "P": "4 O (1 at 1.48 and 3 at 1.57 Å)", "O1": "1 P at 1.48 Å and 3 Rb at 3.11 Å", "O2": "1 P at 1.57 Å, 1 Np at 2.14 Å and 1 Rb at 3.56 Å"}, "shortest_distances_of_other_pairs_Å": {"Rb–P": 3.86}, "lowest_mixture_of_other_formulas": [{"formula": "NpO(PO4)", "space_group": "P-1", "share_of_atoms": 0.583, "formation_energy_eV_per_atom": -2.887, "structure_is_by_analogy": true}, {"formula": "RbPO3", "space_group": "P2_1/c", "share_of_atoms": 0.417, "formation_energy_eV_per_atom": -2.446, "structure_is_from": "the Materials Project"}], "energy_above_that_mixture_meV_per_atom": 24}, "structure": {"cell": {"a": 5.081, "c": 8.848}, "sites": [["Rb", "1a", 0, 0, 0], ["Np", "1b", 0, 0, 0.5], ["P", "2d", "1/3", "2/3", 0.2837], ["O", "2d", "1/3", "2/3", 0.1165], ["O", "6g", 0.0722, 0.3652, 0.3531]], "relaxed_in": "r²SCAN", "before_relaxation": {"source": "a calculated one from the Alexandria database", "space_group": "P-3", "cell": {"a": 5.297, "c": 8.866}, "sites": [["Rb", "1a", 0, 0, 0], ["Np", "1b", 0, 0, 0.5], ["P", "2d", "1/3", "2/3", 0.2859], ["O", "2d", "1/3", "2/3", 0.1175], ["O", "6g", 0.103, 0.3635, 0.3551]]}}, "notes_on_the_results": {"notes": ["Through its 6 O, Np shares corners with 6 P. Through its 4 O, P shares corners with 3 Np. That count leaves out Rb.", "The magnetic order is undecided, since the lowest states are too close to rank with confidence.", "The band gap is indirect, from Γ to L. Both edges of the gap belong to the majority spin. The least direct gap within one spin lies at L. r²SCAN puts the filled 5f levels of neptunium too high and the empty ones too low, so the real gap may be much wider than r²SCAN's, as it was by 1.5 to 2 eV in our tests of three dioxides.", "A run with spin–orbit coupling can settle in several states, so it was started both afresh and from the saved density of a run without the coupling. The start from the density gives the values with the coupling, since it ended 202 meV per Np atom below the fresh start, which had a gap of 0.14 eV. These starts can't rule out a still lower state. Each run that read the density was on the DFT code, and its time includes a repeat of the run that saved it."]}, "run_times": {"relaxation_and_ground_state": ["The learned potential PET-OMat, first guess at the structure, which DFT may not use (12 atoms): 11 s on 4 vCPUs (AMD EPYC).", "r²SCAN single point, 5 runs: from 8 s (12 atoms, 36 k-points, light settings) to 29 s (12 atoms, 48 k-points, spin-polarised) on 4 vCPUs (Intel Xeon), summing to 1.7 min.", "r²SCAN single point, 11 runs (spin-polarised): from 10 s (24 atoms, 18 k-points, light settings) to 89 s (48 atoms, 16 k-points, light settings) on 16 vCPUs (Intel Xeon), summing to 6.2 min.", "r²SCAN relaxation (12 atoms, 48 k-points, spin-polarised, 10 steps): 74 s on 16 vCPUs (Intel Xeon).", "r²SCAN single point with band energies, 2 runs (12 atoms, 288 k-points, spin-polarised): 27 s (bands at 37 k-points) and 31 s (bands at 72 k-points) on 16 vCPUs (Intel Xeon).", "r²SCAN single point with band energies (12 atoms, 36 k-points, bands at 16 k-points, spin-polarised): 25 s on 4 vCPUs (AMD EPYC).", "r²SCAN+SOC single point with band energies, 2 runs (12 atoms, 36 k-points): 66 s (bands at 16 k-points) and 2.3 min (with a search for the band edges over many further k-points) on 16 vCPUs (Intel Xeon).", "r²SCAN+SOC single point with band energies, 2 runs (12 atoms, 36 k-points): 2.1 min (bands at 16 k-points) and 9.7 min (with a search for the band edges over many further k-points) on 4 vCPUs (Intel Xeon).", "Together these used 4.1 vCPU-hours."]}}